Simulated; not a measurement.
{"film": "amorphous In–Ga–Zn oxide (In:Ga:Zn = 4:2:3)", "defect": "one added H", "method": "Plane-wave PAW DFT in VASP 6.6.1, with the potentials In_d, Ga_d_GW, Zn, O and H, at 450 eV, in a periodic amorphous cell of about 72 metal atoms, made self-consistent at the one k-point (¼, ¼, ¼). Each run begins with a rough one in PBEsol, which in a charged cell gives a BRMIX warning, as it starts from neutral atoms. Every run is a single point at a structure that r²SCAN relaxed in our DFT code, in a cell that a learned potential had quenched. A defect's structure is a minimum from a search about one site. It needn't be the lowest there, nor its charge the stable one. The cell has one defect for about 100 O, and a uniform background cancels any charge. Its O are matched to the perfect film's by the least movement, which also names any vacant site, and a distance from the defect is from the nearest of that site and its H. r²SCAN and LAK are meta-GGAs, and HSE06 is a screened hybrid. A shift is a core electron's binding energy, as XPS sees it, less its element's mean in the perfect cell. An initial-state shift has no hole, and is that of the depth of r²SCAN's 1s level, for the metals too. A shift with the hole comes from the cost in total energy of taking an electron from one atom's O 1s, In 3d, Ga 2p or Zn 2p shell and out of the cell, while the valence electrons relax, without spin, and the atoms and the other core electrons are held. That cost less the 1s level's depth is set against its mean over eight O, or two atoms of that metal, drawn at random from the perfect cell, and the difference is added to the initial-state shift. A defect's cell is aligned with the perfect one on the levels of the half of the atoms that lie furthest from the defect. The atoms described are any hydroxyl's O, the nearest metal to any H on metal and, where electrons are trapped, the nearby metal or pair of metals whose spheres gain most s electrons in r²SCAN. Beside an H, those must also match the metals that hold the electrons in our DFT code. If that leaves no O or no metal, the most changed one is added, which is that within 4 Å whose 1s level the defect moves most, up or down. In, Ga and Zn count as bonded to O within 2.65, 2.35 and 2.5 Å, and to H within 2.45, 2.2 and 2.25, and H to O within 1.3.", "film's_making": "The film is modelled by 6 cubic, periodic and stoichiometric cells of 168 atoms, with no surface and no hydrogen of their own. A learned potential cooled each from a melt, at 10 K/ps from 1,900 to 700 K, at no pressure. 2 more of this film's cells were dropped for beginning to crystallise. r²SCAN relaxed the cells to zero pressure, though a cube keeps a shear stress of about 1 GPa, and aged them: it put a vacancy (neutral, and +2) or a proton at each O, or a hydride beside each metal atom, relaxed, undid that and relaxed again, and kept any form that was over 0.04 eV lower with no O–O or metal–metal bond. A wider search can still find lower ones. A sputtered or ALD film isn't made so, and its structure may differ.", "known_errors": "An initial-state shift can have the wrong sign beside a defect: in our first 450 or so defects, r²SCAN's hole added 0.4 to 1.0 eV at a hydroxyl, and took 0.3 to 1.0 eV from a metal with trapped electrons, 0.2 ± 0.1 from a hydride's metal and 0.1 ± 0.2 from an O beside a vacancy. Beside a charged defect that was alone, with no free carriers, the shifts would be roughly 0.2 eV higher for each positive charge and lower for each negative one, which can be 100% of them, and that isn't added. The few drawn atoms leave the zero of the shifts with a hole unsure by about 0.04 eV, or 8% of a shift of 0.5 eV. In five defects' cells, a cutoff of 600 eV or four k-points moved r²SCAN's shifts by at most 0.01 eV, or 2% of their mean size. Between gases, such shifts were within about 5% of those of PySCF with all electrons, though each metal had only two or three gases. No larger cell was tried, and no second code has repeated a film.", "lab_check": "Against hydroxyls' measured O 1s shifts in eight crystalline hydroxides and oxyhydroxides, r²SCAN's were 14% (0.16 eV) off on average, mostly too small, which passes our bar of 25%. LAK's and HSE06's were 12% off. In amorphous InGaZnO₄, ZnGa₂O₄ and ZnAl₂O₄, seven separations of O 1s from a metal's line, less the same in that metal's own oxide, were 92% (0.23 eV) off in r²SCAN, which misses that bar, though the sources themselves scatter by 0.1 to 0.3 eV. The shifts of metal–metal bonds in GaSe and InSe had the right sign and were 33% too small, but are too few for a test. No shift at a vacancy or a hydride was checked.", "series": "XPS shifts: added H atoms in amorphous In–Ga–Zn oxide (In:Ga:Zn = 4:2:3)", "cell": {"name": "cell 5, site 72", "atoms_with_no_defect": "In32 Ga16 Zn24 O96", "side_Å": 12.91, "film's_density_g/cm³": 6.04}, "charge": "+1", "hydrogen_is": "a hydroxyl", "atoms_within_4_Å_of_the_defect_or_described_below,_by_their_numbers_in_this_cell,_xyz_in_Å": "H 168: 0.00 0.00 0.00; O 84: -0.23 -0.80 -0.50; O 91: 1.09 1.03 1.14; Zn 61: -0.46 2.22 0.71; In 26: 2.20 -0.71 0.67; O 116: -1.85 -0.19 1.83; In 11: -2.52 -0.97 -0.05; In 4: -0.54 -0.76 -2.65; O 121: 0.93 -2.07 1.78; O 128: -2.31 0.21 -1.90; In 12: 0.33 -3.02 -0.04; O 80: 0.76 0.69 -3.00; O 82: 3.15 0.59 -0.67; O 167: 0.65 3.14 -0.71; O 152: -2.19 2.57 0.06; In 18: -0.66 -1.49 2.98; O 72: -1.73 -2.95 0.33; O 129: 2.41 -2.42 -0.71; In 23: 2.50 2.50 0.02; Ga 46: -2.40 2.07 -1.68; O 117: -0.05 -2.86 -2.22; In 7: 1.43 1.66 3.16; O 110: -0.23 2.94 2.57", "atoms": [{"line": "O 1s of atom 84", "is": "a hydroxyl's O", "neighbours_(and_how_many_O_each_metal_has)": "In at 2.17 Å (5 O), In at 2.32 Å (6 O), In at 2.34 Å (6 O); H at 0.974 Å", "from_the_defect_Å": 0.97, "in_the_perfect_film": "In at 2.09 Å (5 O), In at 2.21 Å (6 O), In at 2.27 Å (6 O), In at 2.28 Å (6 O)", "moved_from_there_Å": 0.15, "initial-state_shift_in_r²SCAN_eV": 0.54, "of_which_the_change_from_the_perfect_film_eV": 1.25, "shift_with_the_hole_eV": {"r²SCAN": 1.14, "LAK": 1.3, "HSE06": 1.16}}, {"line": "In 3d of atom 26", "is": "the most changed metal within 4 Å", "neighbours": "O at 2.09, 2.09, 2.12, 2.17 and 2.20 Å; nearest metal In at 3.05 Å", "from_the_defect_Å": 2.41, "in_the_perfect_film": "O at 2.09, 2.11, 2.17, 2.22, 2.25 and 2.28 Å; nearest metal In at 2.93 Å", "moved_from_there_Å": 0.34, "initial-state_shift_in_r²SCAN_eV": -0.2, "of_which_the_change_from_the_perfect_film_eV": 0.44, "shift_with_the_hole_eV": {"r²SCAN": -0.23, "LAK": -0.24, "HSE06": -0.24}}], "other_atoms_within_4_Å": {"columns": "the atom (and its neighbours), its distance from the defect in Å, its initial-state shift in r²SCAN, and the change in that from the perfect film, in eV", "rows": ["O 91 (In3Zn) 1.89 0.04 0.24", "Zn 61 (4 O) 2.37 0.14 0.15", "O 116 (In2Ga) 2.60 0.10 -0.02", "In 11 (6 O) 2.70 0.19 0.10", "In 4 (5 O) 2.81 0.43 0.29", "O 121 (In3) 2.89 -0.30 0.18", "O 128 (In2GaZn) 3.00 0.32 0.10", "In 12 (6 O) 3.03 -0.13 0.30", "O 80 (In2Zn) 3.17 -0.45 0.18", "O 82 (In2Zn) 3.27 -0.91 0.29", "O 167 (In2Zn2) 3.29 -0.23 0.10", "O 152 (GaZn2) 3.38 -0.13 0.03", "In 18 (5 O) 3.39 0.21 0.04", "O 72 (In3) 3.43 -0.28 0.11", "O 129 (In3Zn) 3.49 -0.11 0.25", "In 23 (6 O) 3.53 -0.10 0.10", "Ga 46 (4 O) 3.59 -0.25 0.03", "O 117 (In2GaZn) 3.61 0.51 0.23", "In 7 (6 O) 3.84 -0.21 0.10", "O 110 (InGaZn2) 3.91 0.42 0.14"]}, "initial-state_shifts_in_r²SCAN_of_the_cell's_95_O_other_than_a_hydroxyl's": {"mean_change_from_the_perfect_film_of_the_12_within_4_Å_eV": 0.15, "greatest_eV": {"here": 1.43, "at_the_same_sites_in_the_perfect_film": 1.41}, "number_over_+0.8_eV": {"here": 3, "at_the_same_sites_in_the_perfect_film": 3}}, "rough_addition_to_the_shifts_beside_the_defect_if_it_were_alone,_with_no_background_or_free_carriers,_as_a_point_charge_in_the_film's_calculated_static_permittivity_eV": 0.2, "mean_seconds_for_one_hole_on_16_vCPUs,_with_the_last_two_starting_from_r²SCAN's_orbitals": {"the start in PBEsol": 249, "r²SCAN": 394, "LAK": 536, "HSE06": 2885}, "run_times": ["r²SCAN ground state, with core levels and field gradients, in VASP, 2 runs (168 to 169 atoms): 600 to 657 s each on 16 vCPUs (AMD EPYC, Intel Xeon).", "single points with a core hole in r²SCAN, then LAK, then HSE06, in VASP, 2 runs (169 atoms): 3,521 to 4,610 s each on 16 vCPUs (AMD EPYC, Intel Xeon).", "LAK ground state, with core levels and field gradients, in VASP (169 atoms): 1,053 s on 16 vCPUs (AMD EPYC).", "HSE06 ground state, with core levels and field gradients, in VASP (169 atoms): 4,531 s on 16 vCPUs (AMD EPYC)."]}